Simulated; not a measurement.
{"formula": "TiRuIrGa", "space_group": "F-43m", "property": "orbital make-up of the electronic states", "method": {"name": "r²SCAN, with Löwdin's projections of the states", "program": "our DFT code", "known_error": "In our tests on 61 crystals, our DFT code and VASP agreed within 0.05 eV on a centre and 1 point on a share nine times in ten, but another choice of orbitals often changes a share by 10 to 60% of itself, and typically moves a centre by 0.1 eV, or by 0.3 for an early metal's d and 0.7 for a metal's p."}, "notes": ["Our DFT code projects the states on free atoms' orbitals, made orthogonal by Löwdin's method, and our own script averages over energy, so counts and shares are approximate.", "A shell's centre is the mean energy of the middle 80% of its filled states, over all its element's atoms, and its marks are the means around their 10% and 90% points. Its count includes its share of the bonds, so a formally empty shell has one too.", "Energies are from the valence-band top, and states are counted down to −12 eV, or −17 for Ti 3d, Ga 4s and Ga 4p. A shell may have gaps between its marks, so its centre is a mean and needn't be a level. Weight in a distant band can pull a mark far out, and the centre too.", "The shares of the highest filled and the lowest empty state are means over any states that are degenerate with them. Those within 0.3 eV can differ, since a flatter band nearby can outweigh that state.", "The rest of the states lies in shells that aren't named, such as most elements' outer s, or in no orbital, as between the atoms. Most metals' empty p shells aren't projected on, so their neighbours' counts and shares take in part of that weight.", "These states are calculated without spin–orbit coupling, which would split Ir 5d, and could mix or swap the make-up of the band edges.", "The remaining notes are on the crystal's structure and ground state.", "The ground state's two gaps alone don't show whether spin–orbit coupling has inverted the bands.", "In an intermetallic compound, boride, carbide or silicide of a transition metal, the gap in r²SCAN can be too wide as well as too narrow."], "structure": {"cell": {"a": 6.073}, "sites": [["Ti", "4a", 0, 0, 0], ["Ru", "4c", 0.25, 0.25, 0.25], ["Ir", "4d", 0.75, 0.75, 0.75], ["Ga", "4b", 0.5, 0.5, 0.5]], "relaxed_in": "r²SCAN", "starting_structure": "a calculated one from the Open Quantum Materials Database"}, "values": {"filled_shells": {"Ti 3d": {"electrons_per_atom": 2.7, "centre_eV": -3.47, "lower_mark_eV": -6.1, "upper_mark_eV": -1.6}, "Ru 4d": {"electrons_per_atom": 7.4, "centre_eV": -3.17, "lower_mark_eV": -5.6, "upper_mark_eV": -1.7}, "Ir 5d": {"electrons_per_atom": 8.0, "centre_eV": -4.07, "lower_mark_eV": -5.9, "upper_mark_eV": -2.1}, "Ga 4s": {"electrons_per_atom": 1.1, "centre_eV": -8.35, "lower_mark_eV": -9.9, "upper_mark_eV": -2.7}, "Ga 4p": {"electrons_per_atom": 2.4, "centre_eV": -4.72, "lower_mark_eV": -6.9, "upper_mark_eV": -1.9}}, "shares_within_0.3_eV_of_the_valence_band_top_percent": {"Ti 3d": 42, "Ru 4d": 27, "Ir 5d": 20, "Ga 4p": 2, "the rest": 9}, "shares_within_0.3_eV_of_the_conduction_band_bottom_percent": {"Ru 4d": 43, "Ir 5d": 33, "Ti 3d": 19, "Ga 4p": 4, "the rest": 1}, "shares_of_the_highest_filled_state_percent": {"Ti 3d": 48, "Ru 4d": 24, "Ir 5d": 18, "the rest": 10}, "shares_of_the_lowest_empty_state_percent": {"Ru 4d": 56, "Ir 5d": 40, "Ti 3d": 3}}, "ground_state": {"method": "r²SCAN", "program": "our DFT code", "energy_above_hull_meV_per_atom": 0, "magnetic_order": "none"}, "run_times": {"this_property": ["Our DFT code, r²SCAN single point with density of states (4 atoms, 10×10×10 k-mesh, 16×16×16 k-mesh for the density of states): 13 s on 4 vCPUs (AMD EPYC)."]}}